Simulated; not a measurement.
{"formula": "YOF", "space_group": "R-3m", "property": "a dopant's or impurity's charge states, levels and formation energy", "of": {"defect": "K on Y's site"}, "series": ["Guests on Y's site in YOF (R-3m)", "K on Y's site in different crystals"], "results": {"r²SCAN": {"method": {"name": "r²SCAN supercell at one k-point, searched from several starting structures in PBEsol, corrected for its size, and set against HSE06's band edges, with the energies of the states that are stable or nearly so from a larger supercell of 132 atoms", "program": "VASP 6.6.1 for the supercells and the alignment of the band edges, and our DFT code for the host's permittivities, gap in HSE06 and competing phases, with our own scripts for the search, the relaxations and the size correction", "known_error": "As it's run here, against 16 measured levels of s and p elements on a site (12 in Si or Ge), this method was 0.09 eV off on average, or 7% of the gap (34% at worst), where guessing mid-gap is 31% off. That passed our mark. It gave no value for 2 more. The tests of the method as it's run here weren't blind: the calculation, and our rules for which values count, were refined after results on those cases had been seen, though nothing was fitted to them. Formation energies were checked only for 8 interstitial 3d metals in Si, and were 0.43 eV (16%) from measured ones on average, and mostly too low.", "formation_energies": "They are VASP's, all lowered by 0.02 eV, which is our DFT code's difference from it on single points at a charge of −2, each with its own elements. That is because VASP's PAW files here are lighter. At a charge of +2 the shifted energy still lies about 0.12 eV above our DFT code's."}, "values": {"host_band_gap_in_HSE06_eV": 6.64, "stable_charges": [2, 1, -1, -2], "further_charges_may_be_stable": true, "transition_levels": [{"charges": "+2/+1", "above_valence_band_eV": 0.62, "below_conduction_band_eV": 6.02}, {"charges": "+1/-1", "above_valence_band_eV": 1.26, "below_conduction_band_eV": 5.38}, {"charges": "-1/-2", "above_valence_band_eV": 1.58, "below_conduction_band_eV": 5.06}], "formation_energy_with_fermi_level_at_valence_band_top_eV": {"+2": 2.56, "+1": 3.17, "0": 4.5, "-1": 5.7, "-2": 7.28}, "formation_energy_with_fermi_level_in_mid_gap_eV": 0.64, "growth_for_these_energies": {"favours_the_defect": "most", "chemical_potentials_from_elements_at_0_K_eV": {"K": -2.36, "Y": -8.04}, "in_equilibrium_with": ["O₂ gas at 1000 K and 1 bar", "solid KF from the Materials Project"]}, "unpaired_electrons": {"+2": 2, "+1": 1, "-1": 1, "-2": 0}, "capture_of_a_carrier": {"charge_before": -1, "captures": "electron", "zero_phonon_line_eV": 5.06, "relaxation_energy_eV": 1.21, "mean_phonon_energy_meV": 45, "huang_rhys_factor": 27.0, "classical_barrier_to_nonradiative_capture_eV": 3.07, "emission_peak_if_radiative_eV": 3.85, "emission_width_at_300_K_eV": 0.65}}, "bader_charges": {"method": "Bader's partition of r²SCAN's density in our DFT code, on VASP's structures and spins, in units of e. They are usually much smaller than formal charges.", "by_the_cell's_charge": {"+3": {"guest": 0.87, "atom_that_it_replaces": 2.29, "nearest_neighbours": [{"element": "O", "count": 4, "mean_charge": -0.97, "in_the_perfect_crystal": -1.44}, {"element": "F", "count": 4, "mean_charge": -0.83, "in_the_perfect_crystal": -0.85}]}, "+2": {"guest": 0.86, "atom_that_it_replaces": 2.29, "nearest_neighbours": [{"element": "O", "count": 4, "mean_charge": -1.06, "in_the_perfect_crystal": -1.44}, {"element": "F", "count": 4, "mean_charge": -0.83, "in_the_perfect_crystal": -0.85}]}, "+1": {"guest": 0.84, "atom_that_it_replaces": 2.29, "nearest_neighbours": [{"element": "O", "count": 4, "mean_charge": -0.92, "in_the_perfect_crystal": -1.44}, {"element": "F", "count": 4, "mean_charge": -0.84, "in_the_perfect_crystal": -0.85}]}, "−1": {"guest": 0.84, "atom_that_it_replaces": 2.29, "nearest_neighbours": [{"element": "O", "count": 4, "mean_charge": -1.27, "in_the_perfect_crystal": -1.44}, {"element": "F", "count": 4, "mean_charge": -0.84, "in_the_perfect_crystal": -0.85}]}, "−2": {"guest": 0.83, "atom_that_it_replaces": 2.29, "nearest_neighbours": [{"element": "O", "count": 4, "mean_charge": -1.42, "in_the_perfect_crystal": -1.44}, {"element": "F", "count": 4, "mean_charge": -0.85, "in_the_perfect_crystal": -0.85}]}}}, "second_code": {"method": "Our DFT code repeated the stable states in r²SCAN as single points on VASP's structures and spins, with its own PAW files and its own energies of the elements. It then searched each for a lower electronic state, with the spin free and the atoms held. The structures, the band edges, any change in a larger supercell and any hydrogen-like estimate are taken from the first calculation, so those aren't checked.", "levels_above_valence_band": {"(+2/+1)": {"VASP_eV": 0.62, "dft_eV": 0.64, "difference_as_percent_of_the_gap": 0.3}, "(+1/−1)": {"VASP_eV": 1.26, "dft_eV": 1.31, "difference_as_percent_of_the_gap": 0.8}, "(−1/−2)": {"VASP_eV": 1.58, "dft_eV": 1.57, "difference_as_percent_of_the_gap": -0.1}}, "formation_energy_from_the_elements_in_mid_gap": {"VASP_eV": 6.34, "dft_eV": 6.32, "difference_as_percent": -0.3}, "search_by_charge": {"+3": "It found no state more than 0.05 eV lower.", "+2": "It found no state more than 0.05 eV lower.", "+1": "It found no state more than 0.05 eV lower.", "−1": "It found no state more than 0.05 eV lower.", "−2": "It found no state more than 0.05 eV lower."}}, "g0w0": {"method": "Our DFT code ran G₀W₀ from r²SCAN, without spin–orbit coupling, on the host's own cell, with a k-mesh of 8×8×4, and on the defect's closed shells, with the supercell's 66 sites and one k-point. A closed shell's quasiparticle gives the level with the atoms held, and our own code corrects that for the cell's size, taking its charge as a point. VASP's energy of the relaxation that follows is added where an electron leaves, and subtracted where one arrives. A level that takes several electrons at once is the mean of its steps. These levels weren't converged in the cell's size or checked against measurements, and a d or f level can depend strongly on the functional from which G₀W₀ starts.", "host's_gap_eV": 7.62, "levels": {"(+1/−1)": {"r²SCAN's_level_as_percent_of_HSE06's_gap": 19, "G₀W₀'s_level_above_its_valence_band_eV": 1.58, "as_percent_of_its_gap": 21, "steps": [{"from_charge": 0, "to_charge": 1, "G₀W₀'s_level_with_the_atoms_held_eV": 0.32, "r²SCAN's_relaxation_energy_eV": 0.91, "change_in_a_larger_supercell_eV": -0.05}, {"from_charge": 0, "to_charge": -1, "G₀W₀'s_level_with_the_atoms_held_eV": 7.05, "r²SCAN's_relaxation_energy_eV": 5.04, "change_in_a_larger_supercell_eV": -0.04}]}, "(−1/−2)": {"r²SCAN's_level_as_percent_of_HSE06's_gap": 24, "G₀W₀'s_level_above_its_valence_band_eV": 1.53, "as_percent_of_its_gap": 20, "steps": [{"from_charge": -2, "to_charge": -1, "G₀W₀'s_level_with_the_atoms_held_eV": 0.84, "r²SCAN's_relaxation_energy_eV": 0.66, "change_in_a_larger_supercell_eV": 0.02}]}}}}, "HSE06": {"method": {"name": "HSE06 supercell at one k-point, with the atoms relaxed from where r²SCAN left them after a search in PBEsol, and also from where the other hybrid did, and corrected for its size, with r²SCAN's changes of energy in a larger supercell of 132 atoms", "program": "Our DFT code, after the semilocal runs in VASP 6.6.1, with our own scripts for the search, the relaxations and the size correction", "known_error": "As it's run here, against 18 measured levels of s and p elements on a site (13 in Si or Ge), this method was 0.08 eV off on average, or 9% of the gap (36% at worst), and mostly too high, where guessing mid-gap is 32% off. That passed our mark. The tests of the method as it's run here weren't blind: the calculation, and our rules for which values count, were refined after results on those cases had been seen, though nothing was fitted to them."}, "values": {"host_band_gap_eV": 6.64, "stable_charges": null, "transition_levels": [{"charges": "+1/0", "above_valence_band_eV": 1.52, "below_conduction_band_eV": 5.12}, {"charges": "0/-1", "above_valence_band_eV": 1.54, "below_conduction_band_eV": 5.1}, {"charges": "-1/-2", "above_valence_band_eV": 1.61, "below_conduction_band_eV": 5.03}], "capture_of_a_carrier": {"charge_before": -1, "captures": "electron", "zero_phonon_line_eV": 5.03, "relaxation_energy_eV": 1.46, "mean_phonon_energy_meV": 43, "huang_rhys_factor": 34.2, "classical_barrier_to_nonradiative_capture_eV": 2.18, "emission_peak_if_radiative_eV": 3.57, "emission_width_at_300_K_eV": 0.71}}}, "DD-RSH-CAM": {"method": {"name": "DD-RSH-CAM supercell at one k-point, with the atoms relaxed from where r²SCAN left them after a search in PBEsol, and also from where the other hybrid did, and corrected for its size, with r²SCAN's changes of energy in a larger supercell of 132 atoms", "program": "Our DFT code, after the semilocal runs in VASP 6.6.1, with our own scripts for the search, the relaxations and the size correction", "known_error": "As it's run here, against 16 measured levels of s and p elements on a site (13 in Si or Ge), this method was 0.10 eV off on average, or 10% of the gap (42% at worst), and mostly too high, where guessing mid-gap is 31% off. That passed our mark. It gave no value for 2 more. The tests of the method as it's run here weren't blind: the calculation, and our rules for which values count, were refined after results on those cases had been seen, though nothing was fitted to them."}, "values": {"host_band_gap_eV": 8.52, "stable_charges": null, "transition_levels": [{"charges": "+3/+2", "above_valence_band_eV": null, "below_conduction_band_eV": null}, {"charges": "+2/+1", "above_valence_band_eV": 1.9, "below_conduction_band_eV": 6.62}, {"charges": "+1/-1", "above_valence_band_eV": 2.73, "below_conduction_band_eV": 5.8}, {"charges": "-1/-2", "above_valence_band_eV": 3.08, "below_conduction_band_eV": 5.45}], "capture_of_a_carrier": {"charge_before": -1, "captures": "electron", "zero_phonon_line_eV": 5.45, "relaxation_energy_eV": 1.69, "mean_phonon_energy_meV": 43, "huang_rhys_factor": 39.3, "classical_barrier_to_nonradiative_capture_eV": 2.09, "emission_peak_if_radiative_eV": 3.76, "emission_width_at_300_K_eV": 0.77}}}}, "agreement": "This defect has no settled list of stable charges in HSE06 or DD-RSH-CAM, so the functionals aren't compared on those, or on whether it has donor or acceptor levels. Of the levels that can be compared, (+2/+1) differs most: r²SCAN and DD-RSH-CAM put it 9% and 22% of the way up their gaps, and differ by 13% of the gap. Levels that aren't settled in DD-RSH-CAM are left out of this comparison, and may differ more. These results aren't independent: the hybrids start from r²SCAN's structures and spins, or from each other's, and try no other charge, and r²SCAN takes HSE06's band edges.", "formation_energy_from_the_elements_in_mid_gap": {"about": "The guest comes from its element at 0 K, and any atom that it replaces returns to its own, so no compound limits their chemical potentials. The Fermi level is in the middle of HSE06's gap, and each method has its own lowest charge there. The elements have r²SCAN's structures and magnetic orders in each method, but for weak moments and moves worth under 0.05 eV, and any change that r²SCAN found in a larger supercell is added in each, except as the notes on HSE06 say. Unless it's noted otherwise, the r²SCAN and rev-vdW-DF2 values are VASP's, shifted by our DFT code's difference from it on single points in r²SCAN. The HSE06 value comes from the same code and supercells as its levels, with no dispersion forces. The rev-vdW-DF2 value comes from single points in VASP on r²SCAN's structures and spins, at each charge within 0.5 eV of the lowest in r²SCAN. HSE06's and rev-vdW-DF2's formation energies haven't been checked against measurements. HSE06's value rests on elemental Y, and a hybrid is poorly suited to a metal with partly filled d bands.", "r²SCAN": {"program": "VASP, shifted towards our DFT code", "charge": -2, "energy_eV": 6.32}, "HSE06": {"program": "our DFT code", "charge": -2, "energy_eV": 6.5, "by_charge_with_fermi_level_at_valence_band_top_eV": {"+1": 8.46, "0": 9.99, "−1": 11.53, "−2": 13.14}}, "rev-vdW-DF2": {"program": "VASP, shifted towards our DFT code", "charge": -2, "energy_eV": 5.84}, "agreement": {"on_the_sign": "they agree", "spread_eV": 0.66, "spread_as_percent_of_the_mean_size": 11}}, "explaining_quantities": {"about": "These are for the first supercell, and the charges that came out stable, except those whose energy is only an estimate. Each functional relaxes from the last one's structure, and stops once it's predicted to gain under 8 meV more (16 in r²SCAN, after its first step), so distances may be a few hundredths of an Å off its own minimum, or still the last one's. One k-point can split bonds that should be equal, by as much as 6% for a soft centre in a narrow gap, and so a splitting of that size doesn't show a real distortion. A guest's move off its site may be false too. Orbitals are Kohn–Sham ones at the supercell's one k-point, which misses the band edges, and count from that functional's own valence-band top with no correction for the cell's charge, so they aren't transition levels. The nearest atoms needn't all be bonded.", "host_band_edges_on_r²SCAN's_structure_with_the_mean_potentials_aligned": {"r²SCAN": {"valence_band_top_eV": 0.0, "conduction_band_bottom_eV": 5.5}, "HSE06": {"valence_band_top_eV": -0.74, "conduction_band_bottom_eV": 5.89}}, "host_static_permittivity_in_r²SCAN_principal_values": [11.8, 12.6, 12.6], "r²SCAN": {"moments_and_shares": "within VASP's atomic spheres", "nearest_atoms_of_the_replaced_atom_Å": {"O": [2.26, 2.26, 2.26, 2.27], "F": [2.42, 2.43, 2.43, 2.43]}, "by_charge": {"+3": {"is_settled": false, "nearest_atoms_Å": {"F": [2.5, 2.53, 2.53, 2.59], "O": [2.56, 2.57, 2.66, 2.66]}, "guest_off_its_site_Å": 0.1, "largest_move_of_a_host_atom_Å": 1.12, "the_cell's_moment_μB": 1, "moment_on_the_guest_μB": 0.0, "highest_filled_orbital": {"eV": -0.01, "percent_on_the_guest": 0}, "lowest_empty_orbital": {"eV": 0.5, "percent_on_the_guest": 0}}, "+2": {"nearest_atoms_Å": {"F": [2.49, 2.51, 2.54, 2.59], "O": [2.5, 2.52, 2.64, 2.67]}, "guest_off_its_site_Å": 0.07, "largest_move_of_a_host_atom_Å": 1.0, "the_cell's_moment_μB": 2, "moment_on_the_guest_μB": 0.01, "highest_filled_orbital": {"eV": 0.25, "percent_on_the_guest": 2}, "lowest_empty_orbital": {"eV": 0.64, "percent_on_the_guest": 0}}, "+1": {"nearest_atoms_Å": {"F": [2.33, 2.37, 2.55, 2.58], "O": [2.41, 2.43, 2.52, 2.55]}, "guest_off_its_site_Å": 0.51, "largest_move_of_a_host_atom_Å": 0.72, "the_cell's_moment_μB": 1, "moment_on_the_guest_μB": 0.0, "highest_filled_orbital": {"eV": 0.02, "percent_on_the_guest": 1}, "lowest_empty_orbital": {"eV": 0.91, "percent_on_the_guest": 0}}, "-1": {"nearest_atoms_Å": {"F": [2.42, 2.51, 2.52, 2.52], "O": [2.53, 2.54, 2.54, 2.6]}, "guest_off_its_site_Å": 0.22, "largest_move_of_a_host_atom_Å": 0.22, "the_cell's_moment_μB": 1, "moment_on_the_guest_μB": 0.0, "highest_filled_orbital": {"eV": 0.11, "percent_on_the_guest": 2}, "lowest_empty_orbital": {"eV": 0.72, "percent_on_the_guest": 2}}, "-2": {"no_atom_moved_in_this_functional": true, "nearest_atoms_Å": {"F": [2.47, 2.54, 2.55, 2.56], "O": [2.54, 2.55, 2.55, 2.62]}, "guest_off_its_site_Å": 0.16, "largest_move_of_a_host_atom_Å": 0.25, "the_cell's_moment_μB": 0, "highest_filled_orbital": {"eV": 0.28, "percent_on_the_guest": 2}, "lowest_empty_orbital": {"eV": 5.69, "percent_on_the_guest": 0}}}}, "HSE06": {"moments_and_shares": "Hirshfeld's and Voronoi's, in our DFT code", "nearest_atoms_of_the_replaced_atom_Å": {"O": [2.26, 2.26, 2.26, 2.26], "F": [2.43, 2.43, 2.43, 2.43]}, "by_charge": {"+4": {"is_settled": false, "nearest_atoms_Å": {"F": [2.38, 2.5, 2.53, 2.68], "O": [2.53, 2.62, 2.69, 3.45]}, "guest_off_its_site_Å": 0.24, "largest_move_of_a_host_atom_Å": 2.06, "the_cell's_moment_μB": 2, "moment_on_the_guest_μB": 0.01, "highest_filled_orbital": {"eV": 0.19, "percent_on_the_guest": 2}, "lowest_empty_orbital": {"eV": 2.16, "percent_on_the_guest": 0}}, "+1": {"is_settled": false, "nearest_atoms_Å": {"F": [2.34, 2.37, 2.56, 2.6], "O": [2.4, 2.44, 2.54, 2.57]}, "guest_off_its_site_Å": 0.53, "largest_move_of_a_host_atom_Å": 0.76, "the_cell's_moment_μB": 1, "moment_on_the_guest_μB": 0.0, "highest_filled_orbital": {"eV": 0.03, "percent_on_the_guest": 1}, "lowest_empty_orbital": {"eV": 2.71, "percent_on_the_guest": 0}}, "0": {"is_settled": false, "nearest_atoms_Å": {"F": [2.36, 2.4, 2.57, 2.58], "O": [2.41, 2.42, 2.56, 2.58]}, "guest_off_its_site_Å": 0.48, "largest_move_of_a_host_atom_Å": 0.69, "the_cell's_moment_μB": 0, "highest_filled_orbital": {"eV": 0.57, "percent_on_the_guest": 0}, "lowest_empty_orbital": {"eV": 6.33, "percent_on_the_guest": 0}}, "-1": {"is_settled": false, "nearest_atoms_Å": {"F": [2.44, 2.52, 2.53, 2.53], "O": [2.55, 2.56, 2.57, 2.58]}, "guest_off_its_site_Å": 0.21, "largest_move_of_a_host_atom_Å": 0.25, "the_cell's_moment_μB": 1, "moment_on_the_guest_μB": 0.02, "highest_filled_orbital": {"eV": 0.08, "percent_on_the_guest": 1}, "lowest_empty_orbital": {"eV": 2.24, "percent_on_the_guest": 2}}, "-2": {"is_settled": false, "no_atom_moved_in_this_functional": true, "nearest_atoms_Å": {"F": [2.48, 2.54, 2.56, 2.56], "O": [2.54, 2.55, 2.55, 2.6]}, "guest_off_its_site_Å": 0.16, "largest_move_of_a_host_atom_Å": 0.25, "the_cell's_moment_μB": 0, "highest_filled_orbital": {"eV": 0.28, "percent_on_the_guest": 1}, "lowest_empty_orbital": {"eV": 6.82, "percent_on_the_guest": 0}}}}, "DD-RSH-CAM": {"moments_and_shares": "Hirshfeld's and Voronoi's, in our DFT code", "nearest_atoms_of_the_replaced_atom_Å": {"O": [2.26, 2.26, 2.26, 2.26], "F": [2.43, 2.43, 2.43, 2.43]}, "by_charge": {"+4": {"is_settled": false, "nearest_atoms_Å": {"F": [2.4, 2.51, 2.54, 2.7], "O": [2.56, 2.65, 2.73, 3.46]}, "guest_off_its_site_Å": 0.22, "largest_move_of_a_host_atom_Å": 2.21, "the_cell's_moment_μB": 2, "moment_on_the_guest_μB": 0.0, "highest_filled_orbital": {"eV": 0.21, "percent_on_the_guest": 2}, "lowest_empty_orbital": {"eV": 4.69, "percent_on_the_guest": 0}}, "+3": {"is_settled": false, "nearest_atoms_Å": {"O": [2.48, 2.52, 2.65, 2.72], "F": [2.49, 2.49, 2.57, 2.58]}, "guest_off_its_site_Å": 0.17, "largest_move_of_a_host_atom_Å": 1.13, "the_cell's_moment_μB": 1, "moment_on_the_guest_μB": 0.05, "highest_filled_orbital": {"eV": -0.04, "percent_on_the_guest": 0}, "lowest_empty_orbital": {"eV": 4.98, "percent_on_the_guest": 0}}, "+2": {"is_settled": false, "nearest_atoms_Å": {"F": [2.48, 2.5, 2.55, 2.65], "O": [2.49, 2.53, 2.68, 2.7]}, "guest_off_its_site_Å": 0.12, "largest_move_of_a_host_atom_Å": 0.98, "the_cell's_moment_μB": 2, "moment_on_the_guest_μB": 0.03, "highest_filled_orbital": {"eV": 0.23, "percent_on_the_guest": 2}, "lowest_empty_orbital": {"eV": 4.91, "percent_on_the_guest": 1}}, "+1": {"is_settled": false, "nearest_atoms_Å": {"F": [2.34, 2.37, 2.58, 2.61], "O": [2.39, 2.44, 2.56, 2.59]}, "guest_off_its_site_Å": 0.53, "largest_move_of_a_host_atom_Å": 0.77, "the_cell's_moment_μB": 1, "moment_on_the_guest_μB": 0.0, "highest_filled_orbital": {"eV": 0.03, "percent_on_the_guest": 1}, "lowest_empty_orbital": {"eV": 5.44, "percent_on_the_guest": 0}}, "-1": {"is_settled": false, "nearest_atoms_Å": {"F": [2.45, 2.53, 2.54, 2.55], "O": [2.58, 2.58, 2.59, 2.6]}, "guest_off_its_site_Å": 0.21, "largest_move_of_a_host_atom_Å": 0.28, "the_cell's_moment_μB": 1, "moment_on_the_guest_μB": 0.02, "highest_filled_orbital": {"eV": 0.08, "percent_on_the_guest": 1}, "lowest_empty_orbital": {"eV": 5.12, "percent_on_the_guest": 3}}, "-2": {"is_settled": false, "nearest_atoms_Å": {"F": [2.5, 2.55, 2.56, 2.57], "O": [2.56, 2.57, 2.57, 2.62]}, "guest_off_its_site_Å": 0.16, "largest_move_of_a_host_atom_Å": 0.27, "the_cell's_moment_μB": 0, "highest_filled_orbital": {"eV": 0.16, "percent_on_the_guest": 1}, "lowest_empty_orbital": {"eV": 8.69, "percent_on_the_guest": 1}}}}}, "structure": {"host": {"relaxed_in": "r²SCAN", "relaxed_by": "our DFT code", "cell": {"a": 3.796, "c": 18.899}, "sites": [["Y", "6c", 0, 0, 0.2415], ["O", "6c", 0, 0, 0.1213], ["F", "6c", 0, 0, 0.3695]], "starting_structure": "a measured one from the Crystallography Open Database"}, "defect_in_r²SCAN": {"supercell_vectors_Å": [[7.592, -6.575, 0.0], [-7.592, -2.192, 6.3], [-1.898, -7.671, -6.3]], "the_16_nearest_atoms_from_the_guest_by_charge_Å": {"+3, not settled": [["F", 1.97, -1.15, 1.02], ["F", -0.02, 0.07, 2.53], ["F", 0.09, 2.32, 1.03], ["O", -2.03, 1.38, -0.73], ["O", 2.16, 1.15, -0.78], ["F", -2.03, -1.16, 1.11], ["O", -0.91, -2.15, -1.26], ["O", 0.02, 0.15, -2.66], ["Y", -1.92, 1.11, -3.0], ["Y", 0.2, -1.95, -3.22], ["Y", 1.85, 1.27, -3.03], ["Y", -3.8, 0.04, -0.06], ["Y", 3.86, 0.03, 0.08], ["Y", -1.77, 3.43, 0.11], ["Y", 1.93, 3.36, -0.06], ["F", -0.02, -3.8, 0.78]], "+2": [["F", 1.94, -1.21, 0.99], ["O", 2.07, 1.22, -0.68], ["F", -0.01, 0.02, 2.51], ["O", -2.04, 1.29, -0.72], ["F", -0.02, 2.31, 1.06], ["F", -2.03, -1.21, 1.07], ["O", 0.03, 0.08, -2.64], ["O", -0.8, -2.24, -1.22], ["Y", 1.95, 1.17, -2.88], ["Y", -1.88, 1.08, -3.01], ["Y", 3.76, 0.05, -0.07], ["Y", 1.9, 3.27, -0.06], ["Y", -3.81, -0.03, -0.05], ["Y", 0.2, -1.99, -3.25], ["Y", -1.8, 3.41, 0.06], ["Y", 2.11, -3.31, 0.07]], "+1": [["F", -0.21, 0.17, 2.31], ["F", 1.96, -1.09, 0.76], ["O", -1.64, 0.98, -1.47], ["O", -0.7, 0.41, -2.28], ["O", 1.85, 1.33, -1.08], ["O", -0.2, -2.3, -1.08], ["F", -2.28, -0.95, 0.64], ["F", -0.3, 2.48, 0.65], ["Y", 1.7, -0.9, 3.05], ["Y", 1.72, -3.14, -0.47], ["Y", 3.59, 0.19, -0.45], ["Y", -2.08, -0.95, 3.01], ["Y", -2.13, -3.13, -0.44], ["Y", 1.66, 3.42, -0.44], ["Y", -0.27, 2.34, 3.03], ["Y", -0.25, -2.22, -3.25]], "-1": [["F", -0.01, 0.01, 2.42], ["F", 2.03, -1.17, 0.89], ["F", -2.05, -1.16, 0.89], ["F", -0.01, 2.35, 0.9], ["O", -2.06, 1.19, -0.88], ["O", 2.07, 1.19, -0.87], ["O", 0.0, -2.39, -0.87], ["O", 0.0, -0.02, -2.6], ["Y", 1.88, 3.28, -0.23], ["Y", -3.79, 0.0, -0.23], ["Y", 3.79, 0.0, -0.23], ["Y", -1.89, 3.28, -0.23], ["Y", -1.91, -3.28, -0.23], ["Y", 1.91, -3.28, -0.23], ["Y", -1.98, 1.14, -3.05], ["Y", 1.99, 1.15, -3.04]], "-2": [["F", -0.01, 0.02, 2.47], ["O", -2.1, 1.21, -0.76], ["F", 2.04, -1.18, 0.96], ["O", 0.0, -2.43, -0.78], ["O", 2.11, 1.22, -0.76], ["F", -2.06, -1.17, 0.96], ["F", 0.0, 2.36, 0.98], ["O", 0.01, -0.01, -2.62], ["Y", -1.88, 1.08, -2.95], ["Y", 1.89, 1.09, -2.96], ["Y", 0.01, -2.18, -2.97], ["Y", 1.9, -3.28, -0.17], ["Y", -1.89, -3.28, -0.18], ["Y", 1.89, 3.29, -0.15], ["Y", 3.79, 0.0, -0.17], ["Y", -3.79, 0.0, -0.16]]}}}, "notes": {"on all the methods": ["Charges from +4 to −2 were calculated, in a supercell of 66 atoms whose images lie 10.0 Å apart. There, at one mean-value k-point, away from Γ, VASP relaxed 113 defect structures with PBEsol, and then, with r²SCAN, the best at each charge that the defect held. A relaxation stops, often at its first step in the second functional, once it is predicted to gain under 4 meV more in the first or 8 meV in the second (16 after its first step), and that gain is counted. One that runs out of steps may have up to 50 meV left. The size correction (after Kumagai and Oba) uses a static permittivity of 11.8 to 12.6 by axis. Of the structures in PBEsol, 64 began from random distortions, at charges of +3, +2, +1, 0, −1 and −2, and 18 of these came to no usable end. Where PBEsol left other forms near the best there, the lowest few were relaxed in r²SCAN too. Last, four in PBEsol began from the best structure of a nearby charge. That stage found no clearly lower state that is counted. Since the first supercell's size can decide between close structures, one more of them, at a charge of +1, was relaxed in r²SCAN in a larger one too. No clearly lower state came of that.", "Only the nearest neighbours are listed, so longer bonds may be left out.", "Every value leaves out spin–orbit coupling, which in r²SCAN hardly changes the host's gap.", "The host was relaxed with its symmetry kept. On a coarser k-mesh that both codes took, VASP's gap with the supercell's PAW files differs from our DFT code's in HSE06 by −0.002 eV (+0.0%), and in DD-RSH-CAM by +0.013 eV (+0.2%).", "DD-RSH-CAM's share of exact exchange comes from the electronic permittivity in r²SCAN, and wasn't made self-consistent. Fitted to the screening in the random-phase approximation on r²SCAN's bands, its inverse range is 1.47 Å⁻¹.", "The search can still miss a lower structure. In 91 settled defects of a random sample, twelve further random starting structures at each charge that they held lowered the least energy at some Fermi level by over 0.1 eV in 11, in r²SCAN's first supercell. The median of those falls was 0.4 eV (17% of the gap), and the largest 1.9 eV. Counting unstable charges too, 27 of 424 states fell by over 0.1 eV. This record's values include no such further random structures.", "To scale any error here, 0.1 eV is 1.5% of this crystal's gap in HSE06. The tests and other runs of ours that the methods' notes cite mostly used earlier builds of the programs."], "on r²SCAN": ["Aligned by the mean electrostatic potential, HSE06's valence-band top lies 0.74 eV below r²SCAN's, and its conduction-band bottom 0.39 eV above r²SCAN's, whose gap is 5.50 eV with the supercell's settings. Unless it is said below, a deep level stays put while those edges move, so its depth changes by that edge's shift.", "With r²SCAN, VASP also relaxed the states that are stable or nearly so in a larger supercell, of 132 atoms whose images lie 12.8 Å apart, and corrected them likewise. That changed their energies by +0.58 eV at +3, +0.20 eV at +2, +0.08 eV at +1, +0.03 eV at 0, −0.02 eV at −1 and +0.01 eV at −2. The results include those changes, while the structures and the relaxation that follows a capture are the first cell's. Any other charge takes the change of the nearest one that was repeated. Counting from the valence-band top, the first cell alone gave (+3/+1) at 0.78 eV; (+1/−1) at 1.31 eV; (−1/−2) at 1.56 eV. Not all of that is settled. A still larger cell might move (+3/+2) and (+2/+1) by up to as much again, either way. For the charge +2 the larger cell seems to have fallen into a lower form. Relaxed again in r²SCAN from HSE06's structure, the first cell reaches a like one, 0.11 eV below its earlier state. So at that charge r²SCAN's structure, orbitals and any capture are that form's, as are any single points on it, while its energy is still the larger cell's.", "The level (+1/−1) takes more than one electron at once, but there the charge 0 lies 0.06 eV higher, so near that a negative U isn't shown.", "At a charge of −2, it has 4 F at 2.47 to 2.56 Å and 4 O at 2.54 to 2.62 Å, where Y had 4 O at 2.26 Å and 4 F at 2.43 Å. At a charge of −1, with one unpaired electron and 70% of the atoms' spin on one O, it has 4 F at 2.42 to 2.52 Å and 4 O at 2.53 to 2.60 Å, where Y had 4 O at 2.26 Å and 4 F at 2.43 Å. At a charge of +1, with one unpaired electron and 84% of the atoms' spin on two O, it has 4 F at 2.33 to 2.58 Å and 4 O at 2.41 to 2.55 Å, where Y had 4 O at 2.26 Å and 4 F at 2.43 Å, and lies 0.5 Å off the site, and 2 O atoms have moved 0.7 Å off their sites, and two O have formed a bond of 1.37 Å. At a charge of +2, with two unpaired electrons and 85% of the atoms' spin on four O, it has 4 F at 2.49 to 2.59 Å and 4 O at 2.50 to 2.67 Å, where Y had 4 O at 2.26 Å and 4 F at 2.43 Å, and one O atom has moved 1.0 Å off its site, and two O have formed a bond of 1.36 Å. At a charge of +3, with one unpaired electron and 88% of the atoms' spin on six O, it has 4 F at 2.50 to 2.59 Å and 4 O at 2.56 to 2.66 Å, where Y had 4 O at 2.26 Å and 4 F at 2.43 Å, and one O atom has moved 1.1 Å off its site, and two O have formed a bond of 1.38 Å.", "At a charge of −1 the defect can capture an electron from the conduction-band bottom, which frees 5.06 eV. The atoms then move, by 2.4 amu^½ Å in mass-weighted distance, and give 1.21 eV to phonons, so the emission peaks at 3.85 eV. Of that relaxation, 0.42 eV is the correction for the cell's size, mostly for the ions' polarisation beyond it. The motion and its forces are only those within the cell. By the forces that set off that motion, the phonons' mean energy is 45 meV, and so the Huang–Rhys factor is 27. That makes the band 0.55 eV wide at half its height in the cold, and 0.65 eV at 300 K. The two states' parabolas cross 3.1 eV up, which is the classical barrier to capture without light. Any error in HSE06's gap passes into these energies. Stiff modes rule the phonons' mean energy, so the Huang–Rhys factor is a lower bound. The electron is taken from its band's edge, though by this method it first traps itself in this crystal, by perhaps 0.66 eV, which would lower the zero-phonon line by as much. In our tests of an earlier version of this method in GaN, emission peaks were 0.15 to 0.9 eV too low, or 4 to 26% of its gap.", "The spin isn't settled, since in the first supercell, with three unpaired electrons the charge of +3 lies only about 0.03 eV higher than with one.", "At a charge of +3, but for the move of the valence-band top to HSE06's, holes are bound hardly more deeply than in the perfect crystal, if at all, and may lie on the host. So that charge isn't counted. Whether a charge more positive than +2 is stable isn't known, since that turns on an energy that this method can't give.", "These numbers aren't settled, and are only for information. With the Fermi level at the valence-band top, the formation energy came out at 2.90 eV at a charge of +4 and 2.11 eV at +3. Counted from the valence-band top, the runs put the level (+3/+2) at 0.44 eV.", "F₂ and O₂ are taken as no richer than at 1000 K and 1 bar, and all else is at 0 K. With the Fermi level less than 3.00 eV below the conduction-band bottom its energy is below zero, so it would form until it had pushed the Fermi level back.", "The level (+2/+1) lies inside r²SCAN's own valence band, and would leave the gap if it moved with that edge to HSE06's. By this method, the last hole at a charge of +2 is bound hardly more deeply, if at all, than one that traps itself in the perfect crystal, which gains 0.97 eV with its self-interaction avoided. So it may belong or pass to the host, and that charge may not be stable. HSE06 often makes so wide a gap too narrow, by a few tenths of an eV or, in the widest, by over 2 eV, so levels may lie further from one edge or both than is given, and one just inside the true gap may be missed. The edges' error also passes into the formation energies of charged states, and of those with a shallow or localised carrier.", "The chemical potentials rest on energies at 0 K in r²SCAN, by our DFT code, of the elements, the host and any competing phases, each relaxed within its symmetry and searched for lower magnetic states in small cells. Those phases were picked from lists of known and predicted crystals by earlier calculations and learned potentials' estimates, so one may have been missed. Unmeasured cells that seem to be only the host with a little of the guest weren't counted.", "The formation energy depends only on the difference between the two chemical potentials, and other pairs may give the same.", "Between the charges +3 and +2 this K's Bader charge changes by only 0.01 e, so the carriers that make that difference probably lie mostly on the host's atoms.", "Between the charges +2 and +1 this K's Bader charge changes by only 0.02 e, so the carriers that make that difference probably lie mostly on the host's atoms.", "Between the charges +1 and −1 this K's Bader charge changes by only 0.01 e, so the carriers that make that difference probably lie mostly on the host's atoms.", "Between the charges −1 and −2 this K's Bader charge changes by only 0.01 e, so the carriers that make that difference probably lie mostly on the host's atoms."], "on HSE06": ["Our DFT code then relaxed the perfect cell and ten of the defect's structures in HSE06, on the same lattice. The perfect cell's atoms moved by up to 0.01 Å, which gained 0.02 eV, and the defect's structures were given the same moves beforehand. The valence-band top and the gap of 6.64 eV are HSE06's by our DFT code for the crystal's own cell, whose atoms were relaxed likewise, but on a k-mesh and with its symmetry kept. That hardly changed the gap.", "The study in r²SCAN has these doubts. At a charge of +3, but for the move of the valence-band top to HSE06's, holes are bound hardly more deeply than in the perfect crystal, if at all, and may lie on the host. So that charge isn't counted. Whether a charge more positive than +2 is stable isn't known, since that turns on an energy that this method can't give. The hybrid started only from its structures and what those became in the other hybrid, so a level beside a charge of +3 isn't settled here either.", "A charge of +4 isn't counted, since its last carriers may belong to the host, and stay near the defect only in so small a cell. But it may be a real state of the defect.", "At each structure's end our DFT code searched for a lower electronic state, with the net spin free. The atoms were held in that search, so it can miss a state that is lower only once they have moved. For the states that count it found none more than 0.03 eV lower.", "At a charge of +4 the defect was also relaxed from the structure and spin that it has in DD-RSH-CAM, which gave no clearly lower state that it holds tightly. At a charge of +3 the defect was also relaxed from the structure and spin that it has in DD-RSH-CAM, which gave no clearly lower state that it holds tightly.", "With r²SCAN, VASP also relaxed the states that are stable or nearly so in a larger supercell, of 132 atoms whose images lie 12.8 Å apart, and corrected them likewise. That changed their energies by +0.58 eV at +3, +0.20 eV at +2, +0.08 eV at +1, +0.03 eV at 0, −0.02 eV at −1 and +0.01 eV at −2. HSE06 wasn't run in that cell, and its energies at those charges are given the same changes. A still larger cell might move a level by up to as much again, either way. Any other charge takes the change of the nearest one that was repeated. An exception is a charge of +2, where HSE06's energy is changed by +0.30 eV instead. There the larger cell seems to have fallen into a lower form that HSE06's cell already has, and whose gain would otherwise count twice. Relaxed in r²SCAN from HSE06's structure, and corrected likewise, the first cell too ends below its earlier energy, by at least the part that is left out.", "As the Fermi level rises through the gap, the defect's charge seems to go from +4 to +1, then 0, then −1, then −2. (+4/+1) isn't settled, and came out 0.47 eV above the valence-band top and 6.17 eV below the conduction-band bottom. It takes more than one electron at once (negative U), and there the charge +3 lies 0.13 eV higher and +2 lies 0.02 eV higher. (+1/0) lies 1.52 eV above the valence-band top and 5.12 eV below the conduction-band bottom. (0/−1) lies 1.54 eV above the valence-band top and 5.10 eV below the conduction-band bottom. (−1/−2) lies 1.61 eV above the valence-band top and 5.03 eV below the conduction-band bottom.", "Counting from the valence-band top, the study from r²SCAN's energies, in the same gap, has (+3/+2) at 0.44 eV; (+2/+1) at 0.62 eV; (+1/−1) at 1.26 eV; (−1/−2) at 1.58 eV. Not all of that study's levels are settled.", "At a charge of −2, it has 4 F at 2.48 to 2.56 Å and 4 O at 2.54 to 2.60 Å, where Y had 4 O at 2.26 Å and 4 F at 2.43 Å. At a charge of −1, with one unpaired electron and 84% of the atoms' spin on one O, it has 4 F at 2.44 to 2.53 Å and 4 O at 2.55 to 2.58 Å, where Y had 4 O at 2.26 Å and 4 F at 2.43 Å. At a charge of 0, it has 4 F at 2.36 to 2.58 Å and 4 O at 2.41 to 2.58 Å, where Y had 4 O at 2.26 Å and 4 F at 2.43 Å, and lies 0.5 Å off the site, and two O have formed a bond of 1.51 Å. At a charge of +1, with one unpaired electron and 91% of the atoms' spin on two O, it has 4 F at 2.34 to 2.60 Å and 4 O at 2.40 to 2.57 Å, where Y had 4 O at 2.26 Å and 4 F at 2.43 Å, and lies 0.5 Å off the site, and 2 O atoms have moved 0.7 to 0.8 Å off their sites, and two O have formed a bond of 1.31 Å. At a charge of +4, with two unpaired electrons and 91% of the atoms' spin on four O, it has 4 F at 2.38 to 2.68 Å and 3 O at 2.53 to 2.69 Å, where Y had 4 O at 2.26 Å and 4 F at 2.43 Å (of which 1 O is now 3.45 Å away), and one F atom has moved 2.1 Å off its site, and two O have formed a bond of 1.29 Å.", "The defect's own relaxation in HSE06 gained 0.47 eV at +4, 0.12 eV at +3, 0.49 eV at +2, 0.08 eV at +1, 0.02 eV at 0, 0.03 eV at −1 and 0.00 eV at −2.", "At a charge of −1 the defect can capture an electron from the conduction-band bottom, which frees 5.03 eV. The atoms then move, by 2.9 amu^½ Å in mass-weighted distance, and give 1.46 eV to phonons, so the emission peaks at 3.57 eV. Of that relaxation, 0.40 eV is the correction for the cell's size, mostly for the ions' polarisation beyond it. The motion and its forces are only those within the cell. By the forces that set off that motion, the phonons' mean energy is 43 meV, and so the Huang–Rhys factor is 34. That makes the band 0.59 eV wide at half its height in the cold, and 0.71 eV at 300 K. The two states' parabolas cross 2.2 eV up, which is the classical barrier to capture without light. Any error in HSE06's gap passes into these energies. Stiff modes rule the phonons' mean energy, so the Huang–Rhys factor is a lower bound. This hybrid's light, as it's calculated here, wasn't checked against measurement.", "The charges 0 and −1 are stable by 0.04 eV at most, which is within this method's error, so they may not all be stable. HSE06 often makes so wide a gap too narrow, by a few tenths of an eV or, in the widest, by over 2 eV, so levels may lie further from one edge or both than is given, and one just inside the true gap may be missed.", "The search can miss holes that are trapped on separate anions, and the hybrid was given a further start for them only where its notes say so, on one choice of atoms. So a state with several holes may lie lower than any here, by some tenths of an eV or more, which would move or add levels on the valence band's side.", "This K has no valence electron left to give once the defect's charge is −2, so at 0 the further holes are on the host's atoms."], "on DD-RSH-CAM": ["Our DFT code then relaxed the perfect cell and ten of the defect's structures in DD-RSH-CAM, on the same lattice. The perfect cell's atoms moved by up to 0.01 Å, which gained 0.02 eV, and the defect's structures were given the same moves beforehand. The valence-band top and the gap of 8.52 eV are DD-RSH-CAM's by our DFT code for the crystal's own cell, whose atoms were relaxed likewise, but on a k-mesh and with its symmetry kept. That hardly changed the gap. DD-RSH-CAM's share of exact exchange falls from 100% at short range to 31% at long range, which is the inverse of the crystal's electronic permittivity, and is half way between at 0.3 Å.", "The study in r²SCAN has these doubts. At a charge of +3, but for the move of the valence-band top to HSE06's, holes are bound hardly more deeply than in the perfect crystal, if at all, and may lie on the host. So that charge isn't counted. Whether a charge more positive than +2 is stable isn't known, since that turns on an energy that this method can't give. The hybrid started only from its structures and what those became in the other hybrid, so a level beside a charge of +3 isn't settled here either.", "A charge of +4 isn't counted, since its last carriers may belong to the host, and stay near the defect only in so small a cell. But it may be a real state of the defect.", "At each structure's end our DFT code searched for a lower electronic state, with the net spin free. The atoms were held in that search, so it can miss a state that is lower only once they have moved. For the states that count it found none more than 0.03 eV lower.", "At a charge of +4 the defect was also relaxed from the structure and spin that it has in HSE06, which gave no clearly lower state that it holds tightly. At a charge of +3 the defect was also relaxed from the structure and spin that it has in HSE06, which gave no clearly lower state that it holds tightly.", "With r²SCAN, VASP also relaxed the states that are stable or nearly so in a larger supercell, of 132 atoms whose images lie 12.8 Å apart, and corrected them likewise. That changed their energies by +0.58 eV at +3, +0.20 eV at +2, +0.08 eV at +1, +0.03 eV at 0, −0.02 eV at −1 and +0.01 eV at −2. DD-RSH-CAM wasn't run in that cell, and its energies at those charges are given the same changes. A still larger cell might move a level by up to as much again, either way. Any other charge takes the change of the nearest one that was repeated. An exception is a charge of +2, where DD-RSH-CAM's energy is changed by +0.30 eV instead. There the larger cell seems to have fallen into a lower form that DD-RSH-CAM's cell already has, and whose gain would otherwise count twice. Relaxed in r²SCAN from DD-RSH-CAM's structure, and corrected likewise, the first cell too ends below its earlier energy, by at least the part that is left out.", "As the Fermi level rises through the gap, the defect's charge seems to go from +4 to +3, then +2, then +1, then −1, then −2. (+4/+3) isn't settled, and came out 1.66 eV above the valence-band top and 6.86 eV below the conduction-band bottom. (+3/+2) isn't settled, and came out 1.74 eV above the valence-band top and 6.78 eV below the conduction-band bottom. (+2/+1) lies 1.90 eV above the valence-band top and 6.62 eV below the conduction-band bottom. (+1/−1) lies 2.73 eV above the valence-band top and 5.80 eV below the conduction-band bottom. It takes more than one electron at once (negative U), and there the charge 0 lies 0.19 eV higher. (−1/−2) lies 3.08 eV above the valence-band top and 5.45 eV below the conduction-band bottom.", "Counting from the valence-band top, the study from r²SCAN's energies, in HSE06's gap of 6.6 eV, has (+3/+2) at 0.44 eV; (+2/+1) at 0.62 eV; (+1/−1) at 1.26 eV; (−1/−2) at 1.58 eV. That puts (+3/+2) 6.20 eV, (+2/+1) 6.02 eV, (+1/−1) 5.38 eV and (−1/−2) 5.06 eV below HSE06's conduction-band bottom. Not all of that study's levels are settled.", "At a charge of −2, it has 4 F at 2.50 to 2.57 Å and 4 O at 2.56 to 2.62 Å, where Y had 4 O at 2.26 Å and 4 F at 2.43 Å. At a charge of −1, with one unpaired electron and 89% of the atoms' spin on one O, it has 4 F at 2.45 to 2.55 Å and 4 O at 2.59 Å, where Y had 4 O at 2.26 Å and 4 F at 2.43 Å. At a charge of +1, with one unpaired electron and 95% of the atoms' spin on two O, it has 4 F at 2.34 to 2.61 Å and 4 O at 2.39 to 2.59 Å, where Y had 4 O at 2.26 Å and 4 F at 2.43 Å, and lies 0.5 Å off the site, and 2 O atoms have moved 0.7 to 0.8 Å off their sites, and two O have formed a bond of 1.28 Å. At a charge of +2, with two unpaired electrons and 91% of the atoms' spin on three O, it has 4 F at 2.48 to 2.65 Å and 4 O at 2.49 to 2.70 Å, where Y had 4 O at 2.26 Å and 4 F at 2.43 Å, and one O atom has moved 1.0 Å off its site, and two O have formed a bond of 1.29 Å. At a charge of +3, with one unpaired electron and 90% of the atoms' spin on four O, it has 4 O at 2.48 to 2.72 Å and 4 F at 2.49 to 2.58 Å, where Y had 4 O at 2.26 Å and 4 F at 2.43 Å, and one O atom has moved 1.1 Å off its site, and two O have formed a bond of 1.29 Å.", "The defect's own relaxation in DD-RSH-CAM gained 0.85 eV at +4, 0.57 eV at +3, 0.83 eV at +2, 0.20 eV at +1, 0.08 eV at 0, 0.08 eV at −1 and 0.01 eV at −2.", "At a charge of −1 the defect can capture an electron from the conduction-band bottom, which frees 5.45 eV. The atoms then move, by 3.2 amu^½ Å in mass-weighted distance, and give 1.69 eV to phonons, so the emission peaks at 3.76 eV. Of that relaxation, 0.49 eV is the correction for the cell's size, mostly for the ions' polarisation beyond it. The motion and its forces are only those within the cell. By the forces that set off that motion, the phonons' mean energy is 43 meV, and so the Huang–Rhys factor is 39. That makes the band 0.63 eV wide at half its height in the cold, and 0.77 eV at 300 K. The two states' parabolas cross 2.1 eV up, which is the classical barrier to capture without light. Any error in DD-RSH-CAM's gap passes into these energies. Stiff modes rule the phonons' mean energy, so the Huang–Rhys factor is a lower bound. This hybrid's light, as it's calculated here, wasn't checked against measurement.", "In the study in r²SCAN, the last hole at a charge of +2 is bound hardly more deeply, if at all, than one that traps itself in the perfect crystal, which gains 0.97 eV with its self-interaction avoided. So it may belong or pass to the host, and that charge may not be stable. In our tests on oxides of Zn, Cd or main-group metals, DD-RSH-CAM's gap was usually wider than the measured one, in nine of them by 0.7 eV on average. So this gap may be too wide, and levels may lie nearer one edge or both than is given.", "The search can miss holes that are trapped on separate anions, and the hybrid was given a further start for them only where its notes say so, on one choice of atoms. So a state with several holes may lie lower than any here, by some tenths of an eV or more, which would move or add levels on the valence band's side."]}, "run_times": ["HSE06 single point, with a search for lower states, in our DFT code, 2 runs (66 atoms): 136 to 251 s each on 8 vCPUs (AMD EPYC, Intel Xeon).", "HSE06 relaxation, with a search for lower states, in our DFT code, 11 runs (66 atoms): 174 to 3,216 s each on 8 vCPUs (AMD EPYC, Intel Xeon).", "HSE06 band edges of the host in our DFT code (6 atoms): 12 s on 16 vCPUs (AMD EPYC).", "HSE06 relaxation of the host's own cell in our DFT code (6 atoms): 43 s on 8 vCPUs (AMD EPYC).", "HSE06 band edges of the host in our DFT code (6 atoms): 22 s on 8 vCPUs (AMD EPYC).", "DD-RSH-CAM single point, with a search for lower states, in our DFT code, 2 runs (66 atoms): 173 to 415 s each on 8 vCPUs (AMD EPYC).", "DD-RSH-CAM relaxation, with a search for lower states, in our DFT code, 11 runs (66 atoms): 368 to 4,622 s each on 8 vCPUs (AMD EPYC, Intel Xeon).", "DD-RSH-CAM band edges of the host in our DFT code (6 atoms): 27 s on 16 vCPUs (AMD EPYC).", "DD-RSH-CAM relaxation of the host's own cell in our DFT code (6 atoms): 59 s on 8 vCPUs (AMD EPYC).", "DD-RSH-CAM band edges of the host in our DFT code (6 atoms): 104 s on 8 vCPUs (Intel Xeon).", "HSE06 single point of a reference in our DFT code, 2 runs (1 to 2 atoms): 16 to 32 s each on 8 vCPUs (AMD EPYC).", "r²SCAN single point, with a search for lower states, in our DFT code, 6 runs (66 atoms): 31 to 143 s each on 8 vCPUs (AMD EPYC, Intel Xeon).", "r²SCAN single point of a reference in our DFT code, 2 runs (1 to 2 atoms): 3 to 7 s each on 8 vCPUs (AMD EPYC).", "G₀W₀ of the host in our DFT code (6 atoms): 42 s on 16 vCPUs (AMD EPYC).", "G₀W₀ of a doped supercell in our DFT code, 2 runs (66 atoms): 50 s each on 16 vCPUs (AMD EPYC)."]}